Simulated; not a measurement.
{"formula": "Ba2SrTi3O9", "space_group": "Cmm2", "property": "orbital make-up of the electronic states", "method": {"name": "r²SCAN, with Löwdin's projections of the states", "program": "our DFT code", "known_error": "In our tests on 61 crystals, our DFT code and VASP agreed within 0.05 eV on a centre and 1 point on a share nine times in ten, but another choice of orbitals often changes a share by 10 to 60% of itself, and typically moves a centre by 0.1 eV, or by 0.3 for an early metal's d and 0.7 for a metal's p."}, "notes": ["Our DFT code projects the states on free atoms' orbitals, made orthogonal by Löwdin's method, and our own script averages over energy, so counts and shares are approximate.", "A shell's centre is the mean energy of the middle 80% of its filled states, over all its element's atoms, and its marks are the means around their 10% and 90% points. Its count includes its share of the bonds, so a formally empty shell has one too.", "What a shell has below the lowest energy that is counted, as in the 2s bands of N, O and F, is left out, so its count can be short.", "Energies are from the valence-band top, and states are counted down to −12 eV, or −17 for Ba 5p. A shell may have gaps between its marks, so its centre is a mean and needn't be a level. Weight in a distant band can pull a mark far out, and the centre too.", "The shares of the highest filled and the lowest empty state are means over any states that are degenerate with them. Those within 0.3 eV can differ, since a flatter band nearby can outweigh that state.", "The rest of the states lies in shells that aren't named, such as most elements' outer s, or in no orbital, as between the atoms. Most metals' empty p shells aren't projected on, so their neighbours' counts and shares take in part of that weight.", "The empty d shells of Ba and Sr are projected on for the shares, and not for the counts.", "The d shells of Ba and Sr are wide enough to take in part of the neighbours' states, so their weight in the filled states can be too high.", "These states are calculated without spin–orbit coupling, which would split Ba 5p.", "The remaining notes are on the crystal's structure and ground state.", "The gap in r²SCAN is typically 20 to 30% too narrow, by our tests."], "structure": {"cell": {"a": 5.593, "b": 16.755, "c": 4.038}, "sites": [["Ba", "4e", 0, 0.333, 0], ["Sr", "2a", 0, 0, 0.0118], ["Ti", "2b", 0, 0.5, 0.5161], ["Ti", "4e", 0, 0.1647, 0.5159], ["O", "2b", 0, 0.5, 0.971], ["O", "4c", 0.25, 0.25, 0.4844], ["O", "4e", 0, 0.1629, 0.9717], ["O", "8f", 0.2469, 0.0817, 0.4788]], "relaxed_in": "r²SCAN", "starting_structure": "a calculated one from the Materials Project"}, "values": {"filled_shells": {"Ba 5p": {"electrons_per_atom": 5.9, "centre_eV": -10.19, "lower_mark_eV": -10.5, "upper_mark_eV": -8.1}, "Ti 3d": {"electrons_per_atom": 2.0, "centre_eV": -3.15, "lower_mark_eV": -4.2, "upper_mark_eV": -1.7}, "O 2p": {"electrons_per_atom": 5.1, "centre_eV": -2.2, "lower_mark_eV": -4.0, "upper_mark_eV": -0.7}}, "shares_within_0.3_eV_of_the_valence_band_top_percent": {"O 2p": 97, "Ba 5d": 1, "the rest": 1}, "shares_within_0.3_eV_of_the_conduction_band_bottom_percent": {"Ti 3d": 94, "O 2p": 3, "Ba 5d": 2, "Sr 4d": 1}, "shares_of_the_highest_filled_state_percent": {"O 2p": 99, "the rest": 1}, "shares_of_the_lowest_empty_state_percent": {"Ti 3d": 96, "Ba 5d": 3, "Sr 4d": 1}}, "ground_state": {"method": "r²SCAN", "program": "our DFT code", "energy_above_hull_meV_per_atom": 6, "magnetic_order": "none"}, "notes_on_the_results": {"notes": ["The highest energy at which Ba 5p holds most of the states is −9.91 eV, and the next band begins 5.30 eV above that."]}, "run_times": {"this_property": ["Our DFT code, r²SCAN single point with density of states, 2 runs (15 atoms, 150 k-points, 1,694-point k-mesh for the density of states): 52 to 54 s each on 16 vCPUs (AMD EPYC).", "Of these, the runs added for the analysis of the shells (methods run: r²SCAN) used 14 vCPU-minutes.", "Of these, the runs added for the analysis of the band edges (methods run: r²SCAN) used 14 vCPU-minutes.", "A calculation may also rest on runs that weren't added for it."]}}